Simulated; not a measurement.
{"formula": "Ce2NiGa10", "space_group": "I4/mmm", "property": "surface energy and work function", "of": {"face": "(1 0 1)", "termination": "Ga, with Ga at 0.24 Å, Ga at 0.63 Å, Ga at 0.87 Å and Ce at 1.32 Å beneath it as cut"}, "method": {"name": "r²SCAN on a slab", "program": "dft", "known_error": "In our r²SCAN tests on four faces of Fe and Ni, work functions were 0.25 to 1.0 eV too low, and Fe's mean surface energy matched measurement; other magnets' are untested."}, "notes": ["The slab was started in the crystal's magnetic order, and no other was tried at the face.", "Its f electrons can settle in other orbitals than the crystal's, which isn't checked directly. In our tests that moved a metal's surface energy by about 0.1 J/m², and made an oxide's far too high.", "The surface stress is rough: in our test on one face of a metal, it went from 0.8 to 1.9 N/m with the mesh and the thickness.", "The moments are sizes, for each element's outermost atoms, however deep those lie. Each is within a sphere whose radius is about 0.4 of its atom's shortest bond, so a change in that bond at the face changes the value by that alone.", "The cut breaks 21.2 Ce–Ga (3.22 to 3.56 Å), 19.4 Ga–Ga (2.52 to 3.06 Å) and 3.5 Ni–Ga (2.51 Å) bonds per nm², for the two new faces together.", "The slab is bare and stoichiometric. A learned potential (PET-OMat) chose its cut and starting positions, from which r²SCAN relaxed it. A reconstruction may have been missed, and no other thickness was tried.", "The remaining notes are on the crystal's structure and ground state.", "r²SCAN leaves the 4f electron of trivalent Ce at the Fermi level, which can make an insulator a metal. A partly filled 4f shell has several states in r²SCAN, and a calculation can end in one that is up to 0.1 eV per atom above the lowest.", "r²SCAN can give a metal moments that are too large, or that the real one lacks, and can choose the wrong order."], "caution": "The crystal's structure or ground state is in some doubt; see the notes after the results.", "values": {"surface_energy_J_per_m2": 0.97, "work_function_eV": 4.17, "tensile_surface_stress_averaged_over_directions_N_per_m": 2.0, "outer_atoms_move_out_from_slab_middle_A": {"Ga": -0.23}, "moment_within_spheres_of_topmost_atoms_μB": {"Ce": 1.07}, "their_moment_within_spheres_in_the_crystal_μB": {"Ce": 1.01}}, "structure": {"cell": {"a": 4.317, "c": 25.992}, "sites": [["Ce", "4e", 0, 0, 0.1423], ["Ni", "2a", 0, 0, 0], ["Ga", "4d", 0, 0.5, 0.25], ["Ga", "4e", 0, 0, 0.3035], ["Ga", "4e", 0, 0, 0.3963], ["Ga", "8g", 0, 0.5, 0.0487]], "relaxed_in": "r²SCAN", "starting_structure": "a calculated one from the Materials Project", "slab": {"atoms": 52, "thickness_A": 17.1, "surface_cell": {"a": 4.3, "b": 13.35, "gamma": 80.7}}}, "ground_state": {"method": "r²SCAN", "program": "dft", "energy_above_hull_meV_per_atom": 0, "magnetic_order": "antiferromagnetic", "kind_of_order_is_decided_in_this_method": false}, "notes_on_the_results": {"notes": ["The remaining notes are on the crystal's structure and ground state.", "The magnetic order is undecided, since the lowest states are too close to rank with confidence.", "A distortion to a lower symmetry strains the crystal by up to 0.5% and shifts atoms by up to 0.02 Å, which is averaged out in the structure that is given."]}, "run_times": {"this_property": ["The learned potential PET-OMat, first guess at the structure, which DFT may not use (26 atoms): 7 s on 4 vCPUs (AMD EPYC).", "The learned potential PET-OMat, screening and relaxations of candidate slabs, 4 runs: from 49 s (at most 96 atoms, 1 face) to 5.3 min (at most 105 atoms, 3 faces) on 16 vCPUs, summing to 11 min.", "r²SCAN relaxation in a fixed cell, 4 runs (spin-polarised, cell with vacuum): from 2.5 min (26 atoms, 45 k-points, 4 steps) to 43 min (52 atoms, 27 k-points, 5 steps) on 16 vCPUs (Intel Xeon), summing to 64 min.", "r²SCAN single point, 2 runs (52 atoms, spin-polarised, cell with vacuum): 21 min (39 k-points) and 31 min (65 k-points) on 32 vCPUs (Intel Xeon).", "r²SCAN single point, 2 runs (26 atoms, spin-polarised): 27 s (468 k-points) and 31 s (520 k-points) on one H100 GPU.", "r²SCAN single point, 2 runs (26 atoms, spin-polarised): 3.1 min (91 k-points, cell with vacuum) and 8.2 min (455 k-points) on 16 vCPUs (Intel Xeon).", "Together these used 51 vCPU-hours and 58 s of an H100.", "These runs were for 3 cuts of its faces together."]}}